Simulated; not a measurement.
{"formula": "Y4SnTe2Se", "space_group": "P2/m", "property": "Bader charges", "method": {"name": "r²SCAN+rVV10, with Bader's analysis of the density", "program": "our DFT code", "known_error": "In our tests on over 100 crystals, our DFT code's and VASP's mean charges of an element differed by 0.01 e in the median, and by about 0.3 e at most, in perchlorates, where our DFT code's match a calculation with all the electrons."}, "notes": ["A Bader charge is not an oxidation state: in a salt it's usually smaller, and in an alloy it also counts how the atoms share the space.", "Our own script averages the atoms' charges, and gives any maximum of the density on a bond between two like atoms of a non-metal or metalloid to those atoms.", "Electrons between the atoms, as in an electride, count as an atom's unless the density has a maximum there.", "The values leave out spin–orbit coupling."], "values": {"mean_charges_e": {"Y": 1.68, "Sn": -2.07, "Te": -1.49, "Se": -1.65}, "mean_basin_volumes_Å3": {"Y": 17.0, "Sn": 40.7, "Te": 40.9, "Se": 33.6}}, "structure": {"cell": {"a": 7.381, "b": 4.288, "c": 7.499, "beta": 109.28}, "sites": [["Y", "2m", 0.2616, 0, 0.7729], ["Y", "2n", 0.2471, 0.5, 0.2328], ["Sn", "1a", 0, 0, 0], ["Te", "1f", 0, 0.5, 0.5], ["Te", "1g", 0.5, 0, 0.5], ["Se", "1e", 0.5, 0.5, 0]], "relaxed_in": "r²SCAN+rVV10", "starting_structure": "a calculated one from the Alexandria database"}, "ground_state": {"method": "r²SCAN+rVV10", "program": "our DFT code", "energy_above_hull_meV_per_atom": 19, "magnetic_order": "none"}, "run_times": {"this_property": ["Our DFT code, r²SCAN+rVV10 single point with Bader charges (8 atoms, 384 k-points): 15 s on 16 vCPUs (AMD EPYC)."]}}